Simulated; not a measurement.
{"formula": "Ge2SiO6", "space_group": "Ibam", "property": "effective masses", "method": {"name": "r²SCAN without spin–orbit coupling or phonons, as the bare bands' conductivity masses, averaged over each edge's carriers at 300 K", "program": "The DFT code and BoltzTraP2 26.3.1"}, "notes": ["A carrier's mass is the harmonic mean over directions.", "The distance to the next band is the least at one k-point, among the states within 0.1 eV of the edge.", "Coordinates of k are in the reciprocal axes of the conventional cell.", "The remaining notes are on the crystal's structure and ground state.", "The gap in r²SCAN is typically 20 to 30% too narrow, by our tests."], "caution": "Some of these results are doubtful; see the notes after them.", "values": {"electron_mass_mₑ": 0.51, "electron_masses_by_direction_mₑ": {"along b": 0.48, "along c": 0.51, "along a": 0.53}, "electron_density_of_states_mass_mₑ": 0.5, "effective_density_of_conduction_states_at_300_K_per_cm3": 8.9e+18, "conduction_bottom_at": "Γ", "distance_to_the_next_conduction_band_eV": 1.14, "hole_mass_mₑ": 5.2, "hole_masses_by_direction_mₑ": {"along c": 2.0, "along a": 30, "along b": 35}, "hole_density_of_states_mass_mₑ": 8.2, "effective_density_of_valence_states_at_300_K_per_cm3": 5.9e+20, "valence_top_at": "zone-boundary point k = (0, 1, 0)", "distance_to_the_next_valence_band_eV": 0.13}, "structure": {"cell": {"a": 5.161, "b": 11.198, "c": 9.37}, "sites": [["Ge", "8j", 0.1214, 0.1661, 0], ["Si", "4a", 0, 0, 0.25], ["O", "8j", 0.2092, 0.7996, 0], ["O", "16k", 0.1887, 0.0819, 0.1514]], "relaxed_in": "r²SCAN", "starting_structure": "a calculated one from the Alexandria database"}, "ground_state": {"method": "r²SCAN", "program": "dft", "energy_above_hull_meV_per_atom": 76, "magnetic_order": "none"}, "notes_on_the_results": {"notes": ["The remaining notes are on the crystal's structure and ground state.", "The crystal's relaxation began in space group C2/c with 18 atoms in the primitive cell, and ended within 0.03 Å of the higher symmetry of space group Ibam."], "on_the_method": {"known_error": "We have no test on bands as narrow as its holes', whose masses depend strongly on the functional, and whose real carriers often hop as small polarons, while in our tests the electrons' masses of 12 semiconductors were 8% off HSE06's."}}, "run_times": {"this_property": ["r²SCAN single point with band energies, 5 runs (18 atoms, 45 k-points): from 13 s (bands at 72 k-points) to 26 s (bands at 297 k-points) on 16 vCPUs, summing to 95 s.", "BoltzTraP2, band interpolation and Boltzmann transport (18 atoms, 5 bands, 591 irreducible k-points): 5 s on 4 vCPUs (AMD EPYC).", "Together these used 26 vCPU-minutes."]}}